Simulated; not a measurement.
{"formula": "NbB3", "space_group": "C2/c", "property": "optical response and colour of a metal", "method": {"name": "r²SCAN", "program": "dft", "known_error": "In our tests on 21 metals, its reflectance near 633 nm missed the measured one by 4 percentage points in the median, but by 19 to 28 in copper, TiN and AuAl₂, and in an earlier test by 38 in VN."}, "notes": ["The spectrum is that of independent particles, without local fields or spin–orbit coupling. The free electrons' damping isn't calculated, but taken as 0.1 eV. The transitions between bands are smeared by 0.1 eV, and their lifetimes, which would smooth peaks and dips, are left out.", "A reflectance is a flat surface's at normal incidence, and the colour is that of its mirror reflection in daylight. They and ε are means over polarisations. The film is free-standing and has that mean ε, and the sunlight is AM1.5G. The sphere is far smaller than the wavelength, and a value for a range is a mean over photon energy.", "The lowest plasmon is taken as the first energy at which ε₁ rises through zero with an ε₂ under 2, or under 5 if that zero is sharp."], "structure": {"cell": {"a": 5.347, "b": 3.078, "c": 16.842, "beta": 93.4}, "sites": [["Nb", "8f", 0.0179, 0.0437, 0.3485], ["B", "8f", 0.1174, 0.4568, 0.55], ["B", "8f", 0.1671, 0.4566, 0.75], ["B", "8f", 0.21, 0.4397, 0.9502]], "relaxed_in": "r²SCAN", "starting_structure": "a calculated one from the Open Quantum Materials Database"}, "values": {"unscreened_plasma_energy_of_free_electrons_eV": 4.83, "least_unscreened_plasma_energy_over_polarisations_eV": 4.16, "polarisation_of_plasmon_and_onset": "in the direction in which the crystal conducts best", "lowest_plasmon_eV": null, "interband_onset_eV": null, "reflectance_percent": {"450 nm": 48, "550 nm": 55, "633 nm": 57, "650 nm": 57}, "permittivity_at_633_nm": {"ε1": -3.4, "ε2": 20}, "interband_ε2": {"0.5 eV": 74, "0.75 eV": 64, "1 eV": 48, "1.25 eV": 33, "1.5 eV": 26, "2 eV": 19, "3 eV": 13, "5 eV": 9.9}, "plasmonic_quality_−ε1/ε2_at_633_nm": 0.17, "colour_CIELAB": {"L*": 79, "a*": 0, "b*": 7, "C*": 7}, "sunlight_absorbed_by_an_opaque_piece_percent": 38, "daylight_through_a_10_nm_film_percent": 25, "width_of_hyperbolic_range_eV": 0.0, "absorption_of_a_small_sphere_in_water_um2_per_um3": {"400 to 700 nm": 16, "700 to 1350 nm": 4.6}, "mean_interband_ε2_from_800_to_2500_nm": 48}, "ground_state": {"method": "r²SCAN", "program": "dft", "energy_above_hull_meV_per_atom": 94, "magnetic_order": "none"}, "notes_on_the_results": {"notes": ["The free electrons' plasma energy is 4.83 eV (5.2 nearly perpendicular to the bc plane, 5.1 along b and 4.2 at 4° from c). The plasmon is given for light polarised in the direction in which the crystal conducts best. That polarisation's ε₁ first rises through zero at 2.91 eV, but with an ε₂ of 13 that is too damped to count as a plasmon. That polarisation has no plasmon up to 24 eV.", "For light polarised in the direction in which the crystal conducts best, the ε₂ of the transitions between bands is already over 1 at 0.3 eV, the lowest energy that is looked at, so no onset is given.", "At 633 nm, depending on the polarisation, the reflectance runs from 52 to 60%, a contrast of 8 points.", "The absorption of a small sphere of it in water has no strong, clear peak between 0.5 and 5 eV, but rises to 43 μm² per μm³ by 5 eV. The sphere's plasmon needs ε₁ near −3.5 and a small ε₂.", "From 2.23 eV to 4.45 eV, ε₁ is negative for one polarisation and positive for another, and that is the widest of several such stretches. But to count as hyperbolic it has to be larger in size than ε₂ in both, and no such range is 0.05 eV wide. Within that stretch it comes nearest at 2.69 eV, where ε is −1.9 + 12i along b and 2.4 + 15i at 26° from c."]}, "run_times": {"this_property": ["r²SCAN single point with independent-particle optics (16 atoms, 432 k-points, 70 empty bands): 12 min on 16 vCPUs (AMD EPYC)."]}}